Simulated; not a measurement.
{"formula": "La2Au3GaGe4", "space_group": "P-4m2", "property": "Mössbauer parameters", "of": {"nucleus": "197Au"}, "method": {"name": "r²SCAN", "program": "dft", "known_error": "Those of linear gold(I) were 11 to 38% too small, and those of square-planar gold(III) up to 1.9 mm/s off, most of all where the measured one is near zero."}, "notes": ["Spin–orbit coupling is left out, which can move the gradients at and beside Au. In our tests it moved some heavy elements' by next to nothing, and Bi's in Bi₂Se₃ by over half.", "The line was fitted to shifts from −1.47 to +2.45 mm/s, so one outside that range may be further off."], "structure": {"cell": {"a": 4.538, "c": 10.223}, "sites": [["La", "2g", 0, 0.5, 0.2526], ["Au", "1a", 0, 0, 0], ["Au", "2g", 0, 0.5, 0.6256], ["Ga", "1b", 0.5, 0.5, 0], ["Ge", "1c", 0.5, 0.5, 0.5], ["Ge", "1d", 0, 0, 0.5], ["Ge", "2g", 0, 0.5, 0.8703]], "relaxed_in": "r²SCAN", "starting_structure": "a calculated one from the Alexandria database"}, "values": {"sites": {"Au1": {"isomer_shift_mm_per_s": null, "quadrupole_splitting_mm_per_s": -1.19, "Vzz_1e21_V_per_m2": -11.2, "asymmetry": 0, "Vzz_axis": "along c"}, "Au2": {"isomer_shift_mm_per_s": null, "quadrupole_splitting_mm_per_s": 0.44, "Vzz_1e21_V_per_m2": 3.76, "asymmetry": 0.77, "Vzz_axis": "at right angles to c"}}}, "ground_state": {"method": "r²SCAN", "program": "dft", "energy_above_hull_meV_per_atom": 50, "magnetic_order": "none"}, "notes_on_the_results": {"notes": ["The parameters are for atoms at rest. Velocities are for the γ ray of 77.3 keV. The splitting has the sign of eQVzz, for the ground level's tabulated quadrupole moment Q of +547 mb (Stone, IAEA, INDC(NDS)-0833, 2021). A site's number counts its element's sites in the structure's order.", "At Au1 the isomer shift comes out as +2.80 mm/s.", "At Au2 the isomer shift comes out as +3.46 mm/s.", "By Löwdin's projections in the DFT code, Au1's d orbitals hold 9.56 electrons, and dxy + dx²−y² − (dxz + dyz)/2 − dz² is −0.01, with z along the axis of Vzz; Au2's d orbitals hold 9.51 electrons, and dxy + dx²−y² − (dxz + dyz)/2 − dz² is 0.00, with z along the axis of Vzz. These counts move charge from anions to cations, so they compare only between sites with like neighbours, and to about 0.03 electron. A positive imbalance makes Vzz more positive, but uneven p orbitals, which aren't counted, often outweigh it.", "The isomer shift is against a source in Pt, from the density at the nucleus by a straight line that is fitted to the measured shifts of 12 sites. It misses those by nearly a fifth of their range, so the shift isn't given as a value."]}, "run_times": {"this_property": ["r²SCAN single point with electric field gradients (10 atoms, 1,960 k-points): 3.0 min on 4 vCPUs (Intel Xeon).", "r²SCAN single point with electric field gradients on a coarser k-mesh as a check (10 atoms, 968 k-points): 38 s on 4 vCPUs (Intel Xeon).", "r²SCAN single point (10 atoms, 432 k-points): 47 s on 4 vCPUs (AMD EPYC).", "Together these used 18 vCPU-minutes."]}}